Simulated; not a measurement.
{"formula": "SrCu2GeSe4", "space_group": "Ama2", "property": "lattice thermal conductivity", "of": {"temperature_K": 300}, "method": {"name": "the phonons' Boltzmann equation with three-phonon, four-phonon and isotope scattering, and wave-like tunnelling between branches, on forces from r²SCAN", "program": "The DFT code, phono3py 4.13 and FourPhonon 1.3, with our own scripts for the force constants", "known_error": "In our test of r²SCAN near 300 K on 7 crystals with such strongly damped phonons, it was typically a factor of 1.4 from the measured value, and mostly too low."}, "notes": ["The crystal is taken as perfectly ordered, and any mixing of its elements on one kind of site, as in a solid solution, would usually lower the conductivity, and greatly if their masses differ widely.", "The conductivity is a mean over directions, for the perfect lattice as it is at 0 K, whether or not that survives to this temperature.", "The force constants were fitted to the forces in 86 randomly displaced supercells, with Born charges found by perturbation theory with r²SCAN.", "The strongest bonds set the cubic forces' share, which says little of a loosely held atom.", "The carriers' medians are weighted by the heat that each mode carries, and that of the free path needn't be the product of the other two. These medians follow whichever modes still carry the heat, so more scattering can raise them.", "Branches are counted from the lowest at each wavevector.", "The phonons' mesh has 450 wavevectors, and a listed mode's share of the heat is that of all its equivalent wavevectors together. The modes nearest Γ also stand for the longer waves that the mesh misses, so their shares, and those of the lowest frequencies, depend on the mesh.", "Tunnelling between branches is in the conductivity, and is left out of the shares of the heat and of the medians.", "An element's sites are numbered in the order in which the structure lists them.", "Wavevectors q are in the reciprocal axes of the conventional cell.", "The remaining notes are on the crystal's structure and ground state.", "r²SCAN puts Cu's and Ag's filled d levels too high, so such a compound's gap is typically 0.6 to 1.1 eV too narrow, and can close."], "caution": "Some of these results are doubtful; see the notes after them.", "values": {"conductivity_W_per_m_K": 1.3, "conductivity_by_axis_W_per_m_K": {"a": 1.4, "b": 1.0, "c": 1.5}, "isotopically_pure_conductivity_W_per_m_K": 1.3, "conductivity_in_100_nm_grains_W_per_m_K": 0.96, "conductivity_by_axis_within_one_100_nm_grain_W_per_m_K": {"a": 1.1, "b": 0.77, "c": 0.99}, "frequency_below_which_heat_is_carried_in_100_nm_grains_cm-1": {"50%": 36, "90%": 74}, "percent_of_heat_by_the_lowest_three_branches_in_100_nm_grains": 75, "lattice_thermal_diffusivity_mm2_per_s": 0.79, "isochoric_heat_capacity_MJ_per_m3_K": 1.66, "heat_carriers": {"median_free_path_nm": 31, "median_speed_km_per_s": 2.0, "median_lifetime_ps": 14, "percent_of_heat_capacity_that_carries_half_the_heat": 0.43}, "frequency_below_which_heat_is_carried_cm-1": {"50%": 30, "90%": 62}, "percent_of_heat_by_frequency_cm-1": {"0 to 20": 19, "20 to 30": 30, "30 to 40": 21, "40 to 50": 13, "50 to 60": 7, "60 to 70": 3, "70 to 80": 2, "80 to 90": 1, "90 to 100": 1, "over 100": 4}, "percent_of_heat_by_branch": {"1": 22, "2": 32, "3": 28, "4": 4, "5": 4, "6": 0, "7 to 48": 10}, "modes_that_carry_the_most_heat": [{"branch": 3, "at": "q = (0, 0, 1/9)", "equivalent_wavevectors": 2, "frequency_cm-1": 24, "speed_km_per_s": 4.2, "lifetime_ps": 55, "percent_of_heat": 6.9}, {"branch": 2, "at": "q = (1/5, 1/5, 1/9)", "equivalent_wavevectors": 8, "frequency_cm-1": 24, "speed_km_per_s": 2.2, "lifetime_ps": 29, "percent_of_heat": 3.3}, {"branch": 2, "at": "q = (1/5, 0, 1/9)", "equivalent_wavevectors": 4, "frequency_cm-1": 20, "speed_km_per_s": 2.3, "lifetime_ps": 41, "percent_of_heat": 2.9}, {"branch": 2, "at": "q = (0, 1/5, 1/9)", "equivalent_wavevectors": 4, "frequency_cm-1": 20, "speed_km_per_s": 2.2, "lifetime_ps": 42, "percent_of_heat": 2.8}, {"branch": 3, "at": "q = (1/5, 0, 1/9)", "equivalent_wavevectors": 4, "frequency_cm-1": 34, "speed_km_per_s": 3.9, "lifetime_ps": 14, "percent_of_heat": 2.8}, {"branch": 3, "at": "q = (1/5, 1/5, 1/9)", "equivalent_wavevectors": 8, "frequency_cm-1": 39, "speed_km_per_s": 3.5, "lifetime_ps": 9.0, "percent_of_heat": 2.7}, {"branch": 2, "at": "q = (1/5, 0, 0)", "equivalent_wavevectors": 2, "frequency_cm-1": 14, "speed_km_per_s": 2.2, "lifetime_ps": 64, "percent_of_heat": 2.7}, {"branch": 3, "at": "q = (0, 1/5, 1/9)", "equivalent_wavevectors": 4, "frequency_cm-1": 30, "speed_km_per_s": 3.5, "lifetime_ps": 16, "percent_of_heat": 2.5}], "heat_capacity_weighted_anharmonic_linewidth_percent_of_frequency": 4.4, "cubic_forces_at_classical_thermal_displacements_percent_of_harmonic": 21, "four_phonon_percent_of_heat_carrying_phonons_scattering": 7, "tunnelling_percent_of_conductivity": 15}, "structure": {"cell": {"a": 10.763, "b": 10.816, "c": 6.57}, "sites": [["Sr", "4a", 0, 0, 0], ["Cu", "8c", 0.1301, 0.2189, 0.4054], ["Ge", "4b", 0.25, 0.3536, 0.903], ["Se", "4b", 0.25, 0.0522, 0.2451], ["Se", "4b", 0.25, 0.3934, 0.2587], ["Se", "8c", 0.0765, 0.2471, 0.7589]], "relaxed_in": "r²SCAN", "starting_structure": "a calculated one from the Materials Project"}, "ground_state": {"method": "r²SCAN", "program": "dft", "energy_above_hull_meV_per_atom": 12, "magnetic_order": "none"}, "notes_on_the_results": {"notes": ["The conductivity would be 7% higher without four-phonon scattering, and unchanged in the relaxation-time approximation.", "Our own correction for the longest sound waves, which phono3py's mesh samples poorly, gives 15% of the conductivity.", "The grains' walls are taken to scatter every phonon. The conductivity in grains includes 0.20 W/(m K) of tunnelling, which was calculated again with the walls' scattering added to the modes' widths. The values by axis within one grain include tunnelling.", "Tunnelling isn't calculated again for the mean values without four-phonon scattering and with one isotope of each element, but is held at 0.20 W/(m K).", "By the fitted force constants, the lowest optical mode at Γ is 53 cm⁻¹, moving the atoms mostly along b, with 54% of its kinetic energy on Se (20% on Se3 and 18% on Se2), 25% on Cu and 20% on Ge; and the lowest mode of the waves that double the cell, at q = (1/2, 0, 0), is 31 cm⁻¹, moving the atoms mostly along b, with 51% of its kinetic energy on Se (27% on Se3 and 12% on Se1), 23% on Cu, 15% on Sr and 11% on Ge. Under 40 cm⁻¹ the fit can be off by tens of cm⁻¹, and can hide a weak instability. A mode can be low because its atoms are heavy, so these shares needn't show which atom is held most loosely.", "At 300 K its phonons are strongly damped. Heat then also shifts their frequencies, which is left out, and can change the value by a third or more.", "A separate calculation of its harmonic spectrum, by frozen waves, found no imaginary mode at its own wavevectors."]}, "run_times": {"this_property": ["Drawing of randomly displaced supercells: 1 s on 4 vCPUs (AMD EPYC).", "r²SCAN single point, 60 runs: from 12 s (48 atoms, 6 k-points) to 2.9 min (80 atoms, 6 k-points) on 16 vCPUs, summing to 30 min.", "r²SCAN single point, 24 runs: from 37 s (48 atoms, 2×2×2 k-mesh) to 3.0 min (48 atoms, 6 k-points) on 4 vCPUs, summing to 29 min.", "r²SCAN single point, 6 runs (80 atoms, 6 k-points): 3 to 4 s each on one H100 GPU, summing to 21 s.", "r²SCAN DFPT permittivity and Born charges with their ground state (16 atoms, 75 k-points, 320-point k-mesh for the density and further k-points of its own for the field's response): 3.0 min on 16 vCPUs (AMD EPYC).", "phono3py and FourPhonon, phonon Boltzmann transport with three-phonon scattering and randomly sampled four-phonon processes, after a fit of force constants to given forces (16 atoms, 450 three-phonon q-points): 3.9 min on 16 vCPUs (Intel Xeon).", "Together these used 12 vCPU-hours and 21 s of an H100."]}}